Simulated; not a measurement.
{"formula": "CaLaPt2Si2", "space_group": "P-3m1", "property": "relaxed structure and formation energy", "method": {"name": "r²SCAN", "program": "our DFT code", "known_error": "On alloys and other crystals with few anions or none in our tests, it missed measured formation enthalpies by 0.05 eV per atom and volumes by 1.5% on average. Its competing phases and elements may have used any of our builds. Put on one zero, their energies agreed within 0.13 meV per atom in nine of ten, but about one magnetic run in fifty ended in another state."}, "notes": ["A learned potential took the relaxation's first steps, and DFT finished it. No distortion of lower symmetry was looked for, except any that an order of spins or orbitals brings, so the crystal may be unstable against one.", "The values with spin–orbit coupling rest on a further run, with no atom moved. All the others leave it out. In our tests on six compounds, our DFT code and VASP differed by 0.01 eV per atom on average in the coupling's effect on the formation energy.", "The hull is built from a list of measured and predicted phases of these elements, in the same method. Most of those were relaxed by a learned potential and then loosely by DFT, which in a few left the potential's cell as it was.", "In our tests the cohesive energies of 22 transition metals missed by 0.4 eV per atom on average, and a compound carries its elements' errors in proportion.", "The states at the Fermi level are averaged over about 0.1 eV.", "The formation energy is relative to fcc Ca, double hcp La, fcc Pt and diamond Si.", "Our list of phases has no other structure of this formula, so none was compared."], "structure": {"cell": {"a": 4.144, "c": 8.756}, "sites": [["Ca", "1a", 0, 0, 0], ["La", "1b", 0, 0, 0.5], ["Pt", "2d", "1/3", "2/3", 0.2451], ["Si", "2d", "1/3", "2/3", 0.7544]], "relaxed_in": "r²SCAN", "before_relaxation": {"source": "a calculated one from the Alexandria database", "space_group": "P-3m1", "cell": {"a": 4.165, "c": 8.733}, "sites": [["Ca", "1a", 0, 0, 0], ["La", "1b", 0, 0, 0.5], ["Pt", "2d", "1/3", "2/3", 0.2437], ["Si", "2d", "1/3", "2/3", 0.7516]]}}, "values": {"formation_energy_eV_per_atom": -1.103, "energy_above_hull_meV_per_atom": 56, "cohesive_energy_eV_per_atom": 5.56, "band_gap_eV": 0.0, "states_at_fermi_level_per_eV_per_atom": 0.78, "unenhanced_sommerfeld_coefficient_mJ_per_K2_per_mol_of_atoms": 1.84, "density_g_per_cm3": 7.97, "volume_Å3_per_atom": 21.7, "magnetic_order": "none", "formation_energy_with_spin_orbit_eV_per_atom": -1.093, "band_gap_with_spin_orbit_eV": 0.0, "states_at_fermi_level_with_spin_orbit_per_eV_per_atom": 0.69, "dimensions_of_bonding": 3, "is_polar": false, "nearest_neighbours_Å": {"Pt–Si": 2.39, "Ca–Pt": 3.21, "La–Si": 3.27}, "neighbours": {"Ca": "6 Pt at 3.21 Å and 6 Si at 3.22 Å", "La": "6 Si at 3.27 Å and 6 Pt at 3.27 Å", "Pt": "3 Si at 2.39 Å, 3 Ca at 3.21 Å and 3 La at 3.27 Å", "Si": "3 Pt at 2.39 Å, 3 Ca at 3.22 Å and 3 La at 3.27 Å"}, "lowest_mixture_of_other_formulas": [{"formula": "CaPtSi", "space_group": "P2_13", "share_of_atoms": 0.5, "formation_energy_eV_per_atom": -1.071, "structure_is_from": "the Materials Project"}, {"formula": "LaPtSi", "space_group": "I4_1md", "share_of_atoms": 0.5, "formation_energy_eV_per_atom": -1.249, "structure_is_from": "the Materials Project"}], "energy_above_that_mixture_meV_per_atom": 56}, "notes_on_the_results": {"notes": ["No lower state came from starting with parallel or opposed spins."]}, "run_times": {"relaxation_and_ground_state": ["The learned potential PET-MAD, first guess at the structure, which DFT may not use (6 atoms): 15 s on 4 vCPUs (AMD EPYC).", "Our DFT code, r²SCAN single point, 9 runs: from 5 s (6 atoms, 300 k-points, light settings) to 18 s (12 atoms, 150 k-points, spin-polarised, light settings) on 4 vCPUs (AMD EPYC), summing to 96 s.", "Our DFT code, r²SCAN single point, 2 runs (12 atoms, 200 k-points, spin-polarised, light settings): 11 to 13 s each on 16 vCPUs (AMD EPYC).", "Our DFT code, r²SCAN relaxation (6 atoms, 375 k-points, 6 steps): 15 s on 4 vCPUs (AMD EPYC).", "Our DFT code, r²SCAN single point with band energies (6 atoms, 450 k-points, bands at 212 k-points): 19 s on 4 vCPUs (AMD EPYC).", "Our DFT code, r²SCAN single point with density of states (6 atoms, 196 k-points, 1,568-point k-mesh for the density of states): 13 s on 4 vCPUs (AMD EPYC).", "Our DFT code, r²SCAN+SOC single point with density of states (6 atoms, 196 k-points, 1,568-point k-mesh for the density of states): 18 s on 16 vCPUs (AMD EPYC).", "Together these used 22 vCPU-minutes."]}}